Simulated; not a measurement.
{"what": "The least recoil energy that knocks Br off a surface, as in sputtering and in the ion step of plasma atomic layer etching", "surface": "bare Si(100), with buckled dimers (p(2×2)), then modified (added Br: 8 in the cell, or 6.8 per nm²)", "kick": "It's given to the Br atom, along the outward normal.", "series": "Other records change the material, its ending, the modifier, its coverage, the kicked atoms or the angle.", "method": "Born–Oppenheimer molecular dynamics in plane-wave PAW DFT, with r²SCAN in VASP, a cutoff of 400 eV and no dipole correction. It has a shifted 2×2 mesh, Gaussian smearing of 0.08 eV, whose free energy it follows, and the PAW files Br, H and Si.", "search": "The kicked atoms are given one common velocity, and the rest start still, at 0 K. Velocity Verlet moves them on VASP's forces, with no thermostat and a time step that keeps each move under about 0.1 Å. As bonds stretch, the electrons are solved again from spin-polarised starts, and a lower state is taken. A trial near the threshold then goes back to about where that state became the lower. The energy that it still gains is added to the outward motion of the kicked atoms and their ligands. A trial ends once the leading atom has turned back, or has come clear, with whatever it carries, by 2.5 Å more than the covalent radii's sum and at least 4 Å, or by 0.8 Å less once it's over the whole slab and pulled by under 0.2 eV/Å. One that does neither in 1.6 ps or 700 steps, or that nears the slab's next image, counts as not leaving. One that is clear counts as leaving if it has energy to spare. That is its kinetic energy along the normal, less the binding that remains and the numerical drift of the total energy, of which a hot molecule, or one with atoms that weren't kicked, is charged only its rise's share. The binding comes from the slab and the fragment calculated apart, each neutral and as it stands. Kicks are tried until one that takes it off and one that doesn't lie within 6%. That assumes that a stronger kick never does less, which can fail where the atom runs into others or can take them with it. Where that seemed likely, a weaker kick was tried too.", "limits": "This is one site and one direction, and counts only the first flight. What leaves is taken to be neutral, and the electrons stay in their lowest state that was found. Their total spin is free to change, which a real flight may be too quick for, and would then cost more. There are no vibrations, which would spread the threshold, and no spin–orbit coupling, which would lower it for a heavy open-shell atom. It isn't the ion energy at which sputtering begins, since an ion passes on only part of its energy, and that has to be turned outwards.", "check_against_measurements": "Three thresholds in r²SCAN were checked against electron-beam damage. A threshold's largest part is the energy to free an atom, which was checked by 24 elements' cohesive energies, without zero-point or spin–orbit terms. In r²SCAN those are a mean of 0.36 eV (6%) off, and the differences between elements 0.51 eV (25%), of which 94% have the right sign. The three thresholds meet the marks that were set beforehand, but those differences miss theirs, of 20%, so a comparison between elemental solids is rough. Its bonds to other elements weren't checked.", "slab": "Br₈H₁₆Si₅₆, over 118 Å². The slab was cut from the bulk crystal, with 7 atomic layers and an H-capped back. The lowest 2 layers and their H are held. Of the surface before its modification: The p(2×2) buckling stands in for the real face's closely related c(4×2). The modified layer is the lowest, in r²SCAN+rVV10 in our DFT code, of those that learned potentials proposed after 7,606 trial structures. A plasma leaves a layer that is less ordered, and often thicker. Its lattice is r²SCAN+rVV10's, from our DFT code. Its free atoms were relaxed in r²SCAN in VASP, to a largest force of 0.04 eV/Å.", "threshold_in_r²SCAN": {"eV": 4.77, "between_eV": [4.614, 4.868], "found": "where the spare energy vanishes, by interpolation", "the_Br_leaves_just_above_it_as": "Br", "ratio_to_the_frozen_removal_energy": 1.35}, "the_kicked_atoms": {"about": "In r²SCAN, before the kick. Bonds are judged by distance, up to 1.25 times the covalent radii's sum, but none is counted between a compound's cations, and only one for an H on a non-metal. Bader's charges scatter by about 0.1 e between like atoms, and divide a bond between the host's own atoms unreliably.", "kicked_mass_Da": 79.9, "depth_of_the_Br_under_the_highest_atom_Å": 0.0, "bonds_to_the_rest_Å": {"Br–Si": [2.22]}, "Bader_charges_e": {"the_kicked_Br": -0.65, "mean_of_the_atoms_that_hold_it": {"Si": 0.59}}, "the_slab's_gap_on_these_k_points_eV": 1.52}, "frozen_removal_energy": {"about": "The energy to take the kicked atoms far away with every atom frozen, theirs and the slab's, as single points on the r²SCAN structure. The slab and the free atoms are each neutral, and each the lowest that a few starting spins led to. The other methods start from r²SCAN's electronic states, and only rVV10 has long-range dispersion. Nothing relaxes, so it's more than a desorption energy.", "eV": {"r²SCAN": 3.53, "r²SCAN+rVV10": 3.69, "PBEsol": 3.74, "RPBE": 3.1, "HSE06": 3.45}, "the_methods": "agree that it costs energy", "spread_eV": 0.65, "spread_%_of_r²SCAN's": 18.3, "moments_in_r²SCAN_μB": {"free Br": 1, "the slab that is left": 1.0}}, "trials_in_r²SCAN": [{"kick_eV": 4.614, "outcome": "Br comes clear, but would fall back", "after_fs": 178, "steps_calculated": 49, "highest_rise_Å": 2.8, "kinetic_energy_along_the_normal_eV": 0.2, "binding_that_remains_eV": 0.4, "spare_eV": -0.24, "gained_by_changes_of_spin_state_eV": 0.02, "drift_of_the_total_energy_%_of_the_kick": 0.6}, {"kick_eV": 4.868, "outcome": "Br leaves", "after_fs": 153, "steps_calculated": 43, "highest_rise_Å": 2.89, "kinetic_energy_along_the_normal_eV": 0.49, "binding_that_remains_eV": 0.31, "spare_eV": 0.16, "gained_by_changes_of_spin_state_eV": 0.02, "drift_of_the_total_energy_%_of_the_kick": 0.6}, {"kick_eV": 5.238, "outcome": "Br leaves", "after_fs": 122, "steps_calculated": 36, "highest_rise_Å": 2.79, "kinetic_energy_along_the_normal_eV": 0.98, "binding_that_remains_eV": 0.27, "spare_eV": 0.67, "gained_by_changes_of_spin_state_eV": 0.04, "drift_of_the_total_energy_%_of_the_kick": 0.8}], "the_slowest_flight_that_left": {"about": "In r²SCAN, after the kick of 4.868 eV. The rise, the kinetic energy and the pull are along the normal, for the centre of mass of the kicked atoms with any ligands that hung on them, less any that have broken away. Their moment is that within the PAW spheres, which hold only part of it.", "columns": ["fs", "rise_Å", "kinetic_energy_eV", "the_cell's_potential_energy_eV", "pull_back_eV_per_Å", "moment_μB"], "rows": [[16.15, 0.53, 3.99, 0.81, 2.32, 0.0], [34.85, 1.06, 2.76, 1.81, 2.22, 0.0], [53.53, 1.5, 1.84, 2.69, 1.98, 0.0], [81.35, 2.0, 0.97, 3.6, 1.4, 0.0], [121.1, 2.53, 0.59, 3.84, 0.35, 0.46]], "hardest_pull_eV_per_Å": 2.36, "at_a_rise_of_Å": 0.62, "as_Br_comes_clear": {"angle_from_the_normal_deg": 18, "kinetic_energy_of_its_sideways_motion_eV": 0.05, "kinetic_energy_of_the_slab_eV": 0.67, "largest_move_of_an_atom_of_the_slab_Å": 0.34}}, "least_energy_of_a_particle_that_could_give_the_kick": {"about": "By the kinematics of one elastic head-on collision, from the r²SCAN threshold. They hold only for one direct hit from behind the atom, as by an electron that has crossed a thin foil, and aren't thresholds for a plasma's ions.", "an_ion_eV": {"He": 26.2, "Ne": 7.4, "Ar": 5.36, "Kr": 4.77, "Xe": 5.07}, "an_electron_keV": 151.0}, "tests_of_the_method": {"The frozen removal energy in r²SCAN on a Γ-centred 3×3 mesh": {"eV": 3.53, "difference_eV": 0.0, "difference_%": 0.0}}, "structure": {"about": "In Å, with atoms counted from 0.", "cell": [[10.872, 0.0, 0.0], [0.0, 10.872, 0.0], [0.0, 0.0, 25.0]], "symbols": ["Si", "Si", "Si", "Si", "Si", "Si", "Si", "Si", "Si", "Si", "Si", "Si", "Si", "Si", "Si", "Si", "H", "H", "H", "H", "H", "H", "H", "H", "H", "H", "H", "H", "H", "H", "H", "H", "Si", "Si", "Si", "Si", "Si", "Si", "Si", "Si", "Si", "Si", "Si", "Si", "Si", "Si", "Si", "Si", "Si", "Si", "Si", "Si", "Si", "Si", "Si", "Si", "Si", "Si", "Si", "Si", "Si", "Si", "Br", "Si", "Si", "Si", "Si", "Si", "Si", "Si", "Si", "Si", "Si", "Br", "Br", "Br", "Br", "Br", "Br", "Br"], "positions": [[5.436, 5.436, 2.928], [8.154, 8.154, 2.928], [5.436, 0.0, 2.928], [8.154, 2.718, 2.928], [0.0, 5.436, 2.928], [2.718, 8.154, 2.928], [0.0, 0.0, 2.928], [2.718, 2.718, 2.928], [9.513, 6.795, 4.287], [1.359, 9.513, 4.287], [9.513, 1.359, 4.287], [1.359, 4.077, 4.287], [4.077, 6.795, 4.287], [6.795, 9.513, 4.287], [4.077, 1.359, 4.287], [6.795, 4.077, 4.287], [4.622, 4.638, 2.007], [6.25, 6.233, 2.007], [7.356, 7.339, 2.007], [8.951, 8.968, 2.007], [4.644, 10.056, 2.0], [6.227, 0.815, 2.0], [7.338, 1.927, 2.0], [8.969, 3.509, 2.0], [0.791, 6.251, 2.0], [10.08, 4.62, 2.0], [3.533, 8.945, 2.0], [1.903, 7.362, 2.0], [0.814, 0.798, 2.007], [10.057, 10.074, 2.007], [1.92, 1.904, 2.007], [3.515, 3.532, 2.007], [8.174, 5.416, 5.645], [8.134, 0.02, 5.644], [1.361, 6.793, 7.08], [1.357, 1.361, 6.924], [0.0, 5.435, 8.477], [0.0, 0.0, 8.245], [4.143, 6.729, 9.728], [4.011, 1.424, 9.726], [3.224, 4.929, 10.937], [2.214, 0.504, 10.935], [10.896, -2.742, 5.644], [10.848, -8.13, 5.644], [4.076, -1.358, 7.08], [4.079, -6.796, 6.923], [2.718, -2.718, 8.477], [2.718, -8.153, 8.245], [6.861, -1.425, 9.728], [6.729, -6.73, 9.726], [5.942, -3.224, 10.936], [4.932, -7.65, 10.935], [13.61, -0.02, 5.645], [13.57, -5.416, 5.644], [6.797, 1.357, 7.08], [6.793, -4.075, 6.923], [5.436, -0.001, 8.477], [5.436, -5.436, 8.245], [9.578, 1.292, 9.728], [9.447, -4.011, 9.725], [8.66, -0.506, 10.938], [7.65, -4.932, 10.935], [5.451, 2.702, 13.031], [5.46, 2.694, 5.644], [5.412, -2.694, 5.644], [-1.36, 4.078, 7.08], [-1.357, -1.36, 6.923], [-2.718, 2.717, 8.477], [-2.718, -2.718, 8.245], [1.424, 4.01, 9.728], [1.293, -1.293, 9.725], [0.505, 2.212, 10.937], [-0.503, -2.214, 10.934], [8.168, 5.422, 13.032], [8.15, 0.005, 13.038], [0.017, -2.736, 13.029], [5.43, -2.708, 13.035], [2.731, -0.012, 13.033], [-0.01, 2.727, 13.035], [2.71, 5.443, 13.036]], "held_atoms": [0, 1, 2, 3, 4, 5, 6, 7, 8, 9, 10, 11, 12, 13, 14, 15, 16, 17, 18, 19, 20, 21, 22, 23, 24, 25, 26, 27, 28, 29, 30, 31], "kicked_atoms": [74], "direction_of_the_kick": [0, 0, 1], "moves_of_over_0.2_Å_by_the_end_of_the_trial_at_4.868_eV": {"Si 72": [0.04, -0.04, 0.3], "Br 74": [0.3, -0.3, 2.89], "Br 75": [0.14, -0.14, 0.27]}}, "run_times": ["r²SCAN relaxation in VASP (80 atoms): 198 s on 32 vCPUs (AMD EPYC).", "single point in VASP (r²SCAN), 7 runs (79 to 80 atoms): 54 to 357 s each on 32 vCPUs (AMD EPYC, Intel Xeon).", "single points of a free atom or molecule in VASP, in several spin states (r²SCAN) (1 atoms): 54 s on 16 vCPUs (AMD EPYC).", "a leg of a r²SCAN trajectory in VASP, 4 runs (80 atoms): 1,955 to 4,669 s each on 32 vCPUs (AMD EPYC).", "single points in VASP (r²SCAN, r²SCAN+rVV10, PBEsol, RPBE), 2 runs (79 to 80 atoms): 105 to 336 s each on 32 vCPUs (AMD EPYC).", "single points of a free atom or molecule in VASP, in several spin states (r²SCAN, r²SCAN+rVV10, PBEsol, RPBE) (1 atoms): 83 s on 16 vCPUs (AMD EPYC).", "r²SCAN single point in VASP, with Bader's charges by critic2 (80 atoms): 143 s on 32 vCPUs (AMD EPYC).", "single points in VASP (r²SCAN, HSE06), 2 runs (79 to 80 atoms): 688 to 2,019 s each on 32 vCPUs (AMD EPYC).", "single points of a free atom or molecule in VASP, in several spin states (r²SCAN, HSE06) (1 atoms): 62 s on 16 vCPUs (Intel Xeon)."]}